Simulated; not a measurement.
{"material": "amorphous Ga₀.₉Ta₀.₁O₁.₆ on Ge", "family": "amorphous insulators on silicon, germanium and other cubic channels", "design": {"channel": "Ge", "host": "Ga", "guest": "Ta", "share": 0.1, "nitrogen": 0}, "what": "band alignment of amorphous Ga₀.₉Ta₀.₁O₁.₆ and Ge(001), as the mean of 10 stacks", "method": "A stack is periodic, with two abrupt interfaces on Ge(001), and has no native oxide, interlayer, hydrogen or fixed charge. The insulator has just enough extra anions to take the electrons of the faces' cut bonds. The insulator was melted and quenched between the faces by the learned potential PET-MAD, with every mass set to 25 u, under restraints that keep the channel whole, its back bonds free of anions, the anions apart and the film unpolarised. Then r²SCAN relaxed it for up to about eight steps at one k-point, with the channel's inner planes held, and lined up the two sides by the potentials at their atoms. The insulator's edges are medians over 6 cells of the glass alone, which PET-MAD quenched and r²SCAN relaxed. They are from PBE0 with 1/ε∞ of exact exchange, in one snapshot of PET-MAD's zero-point and 300 K vibrations. The channel's edges are HSE06's at r²SCAN's lattice, with the valence edge raised as spin–orbit coupling raises r²SCAN's. The code is our DFT code, but for the channel's lattice and spin–orbit shift and the glass's ε∞, which are VASP's. The optical permittivity is from r²SCAN in VASP.", "check_against_measurements": {"summary": "This method failed its check, against internal photoemission from one group on 12 channels and photoemission from seven groups on silicon. Between channels, a change in the insulator's conduction edge over the channel's valence edge was 0.68 eV off (root mean square), where 0.5 was allowed and predicting no change gives 0.70. A change of insulator was 0.69 eV off for electrons, against 0.64, and 0.87 for holes, against 0.92. Without silica, both were about twice as far off as predicting no change. Against internal photoemission, the conduction edges of insulators other than silica lay 0.5 eV too low on silicon, on average, and 0.5 eV too high on germanium. Barriers for holes were 0.7 eV too high on average, and Al₂O₃'s and HfO₂'s on silicon 0.9 to 2.3 eV too high. Nine of the alloy channels weren't compared, SiGe among them. The channel's gap, which the barrier for electrons subtracts, is unchecked, as are the density, the permittivity and the bonds.", "properties": {}}, "caveats": ["The potential feels no long-range field, and it sets where the ions near the interface end up, and so the interface's dipole. Melting eight pairs again in r²SCAN moved their mean barriers by up to 0.7 eV, and the standard errors leave that out.", "A stack has a gap if r²SCAN gives it over 0.3 eV at its one k-point. The others are averaged in, and the mean is unsound if they are the majority.", "By our own rule, a cell is partly crystallised if its cations' strongest Bragg peak is over half a perfect crystal's. Glassy ones have 0.15 to 0.4 of it, and some lie between.", "The hybrid's gaps of these glasses can miss those of real films by about 2 eV either way. Silica's is 9.9 eV against a measured 8.9 (Afanas'ev and Stesmans, 2000)."], "percent_of_stacks_with_a_gap": 100.0, "channel_gap_ev": 0.618, "values": {"electron_barrier_ev": 0.684, "hole_barrier_ev": 3.696, "insulator_gap_ev": 4.998, "density_g_cm3": 5.437, "optical_permittivity": 3.499}, "standard_errors_of_sampling": {"electron_barrier_ev": 0.105, "hole_barrier_ev": 0.119, "insulator_gap_ev": 0.067, "density_g_cm3": 0.039, "optical_permittivity": 0.024}, "standard_deviation_between_stacks_ev": 0.317, "with_the_glass_edges_from": {"r2scan": {"electron_barrier_ev": -0.046, "hole_barrier_ev": 2.353}, "hse06": {"electron_barrier_ev": 0.314, "hole_barrier_ev": 3.146}, "dielectric_dependent_pbe0_at_rest": {"electron_barrier_ev": 0.783, "hole_barrier_ev": 3.782}}, "partly_crystallised_but_counted_with_the_rest": {"stacks": "0 of 10", "cells_of_the_glass": "0 of 6"}, "definitions": "The barrier for holes is the channel's valence edge less the insulator's, and that for electrons is the insulator's conduction edge less the channel's. By our own rule, the glass's valence edge passes over one filled level for every 20 anions, which in oxides usually puts it 0.2 to 0.7 eV under the highest, and with nitrogen can put it further. Its conduction edge passes over up to as many empty levels that are spread over fewer than ten atoms.", "run_times": ["r²SCAN and HSE06 on the channel's crystal in our DFT code (8 atoms): 44 s on 16 vCPUs (Intel Xeon).", "melt, quench and vibrations of the glass with PET-MAD, 6 runs (120 atoms): 2,611 to 5,065 s each on 4 vCPUs (AMD EPYC).", "r²SCAN relaxation of the glass in our DFT code, 6 runs (120 atoms): 136 to 478 s each on 16 vCPUs (AMD EPYC, Intel Xeon).", "levels of the glass in our DFT code, once with HSE06 and twice with dielectric-dependent PBE0, 6 runs (120 atoms): 366 to 683 s each on 16 vCPUs (AMD EPYC).", "melt and quench of the insulator on the channel with PET-MAD, 10 runs (250 atoms): 560 to 2,364 s each on 16 vCPUs (AMD EPYC, Intel Xeon).", "r²SCAN relaxation of the stack in our DFT code, 10 runs (250 atoms): 265 to 621 s each on 16 vCPUs (AMD EPYC, Intel Xeon)."]}